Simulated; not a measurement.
{"series": "A molecule breaks one of a surface atom's bonds (the etchant: F₂; the proton's relay: none; the surface: Si(100)-(2×1), with one H on each dimer atom; the site: 1; the atom's end groups: H; the atom's bonds to the solid: 3; the atom's replaced neighbours: 1 Ge; the kind of bond: one to the solid)", "what_changes": "the bond", "about": "These values are gathered from the members' own records, and the series may have further members that aren't given here. A pair of members is compared in the methods that have both. The methods disagree on it if two put it in opposite orders, each by more than any stated margin, and it's otherwise too close to tell if one is within that margin. Signs are counted likewise. A percentage is null where the mean size is within the margin. Agreement between methods doesn't show that they're right.", "quantities": [{"quantity": "the reaction energy, in eV", "methods_and_checks": ["Plane-wave PAW DFT on slabs in the DFT code, with no zero-point terms. A learned potential proposed the structures, r²SCAN+rVV10 converged them, and any other method is a single point on those. Where 17 saddles from the same search were set against experiments, mostly for small molecules on silicon and metals, r²SCAN+rVV10's energy from the gas was off by 0.38 eV on average (70% of their mean size), and too low in 16. Against seven measured activation energies of eliminations from silanes, halodisilanes and germanes in the gas, r²SCAN+rVV10 with zero-point terms was off by 0.18 eV on average (8%), and missed our mark on the changes between like reactions (0.28 eV off, or about 100% of their mean size). On those molecules ωB97M-V (7%) and CCSD(T) (5%) met our marks. The highest step of one atom's removal didn't predict the measured activation energies of eight whole etches of Si and SiO₂, and missed our mark. Three of those, all by halogens or their atoms, had a stage for which no path to a stable product was found, and the other five were off by 0.8 eV on average (about 80%). RPBE has no dispersion term, so can put a state that dispersion binds, as it does a large adsorbed molecule, far too high. The methods' agreement is therefore also counted without it."], "members": [{"member": "to *Ge (a back bond)", "note": "Its own record lists a doubt. A search for the etchant's first reaction there has a record of its own.", "r²SCAN+rVV10": -6.23, "HSE06-D3(BJ)": -6.0, "rev-vdW-DF2": -5.93, "RPBE": -5.38, "ωB97M-V": -6.31}, {"member": "to *Si (a back bond)", "note": "Its own record lists a doubt. A search for the etchant's first reaction there has a record of its own.", "r²SCAN+rVV10": -6.97, "HSE06-D3(BJ)": -6.73, "rev-vdW-DF2": -6.63, "RPBE": -6.05, "ωB97M-V": -7.07}, {"member": "to *SiH (a dimer bond)", "note": "Its own record lists a doubt. A search for the etchant's first reaction there has a record of its own. It's to the lowest product found. The first search's product gives -7.88 eV in r²SCAN+rVV10.", "r²SCAN+rVV10": -7.95, "HSE06-D3(BJ)": -7.78, "rev-vdW-DF2": -7.58, "RPBE": -6.99, "ωB97M-V": -8.08}], "agreement": {"margin": 0.03, "all methods but RPBE": {"on_each_member's_sign": {"agree": 3, "disagree": 0}, "on_each_pair's_order": {"agree": 3, "disagree": 0}}, "all methods": {"on_each_member's_sign": {"agree": 3, "disagree": 0}, "on_each_pair's_order": {"agree": 3, "disagree": 0}}, "HSE06-D3(BJ) against r²SCAN+rVV10": {"on_each_member's_sign": {"agree": 3, "disagree": 0}, "on_each_pair's_order": {"agree": 3, "disagree": 0}, "mean_difference": 0.213, "mean_absolute_difference_as_percent_of_the_mean_size": 3.0, "mean_absolute_difference_in_changes_between_members_as_percent_of_their_mean_size": 4.1}, "rev-vdW-DF2 against r²SCAN+rVV10": {"on_each_member's_sign": {"agree": 3, "disagree": 0}, "on_each_pair's_order": {"agree": 3, "disagree": 0}, "mean_difference": 0.337, "mean_absolute_difference_as_percent_of_the_mean_size": 4.8, "mean_absolute_difference_in_changes_between_members_as_percent_of_their_mean_size": 4.1}, "ωB97M-V against r²SCAN+rVV10": {"on_each_member's_sign": {"agree": 3, "disagree": 0}, "on_each_pair's_order": {"agree": 3, "disagree": 0}, "mean_difference": -0.103, "mean_absolute_difference_as_percent_of_the_mean_size": 1.5, "mean_absolute_difference_in_changes_between_members_as_percent_of_their_mean_size": 2.9}, "RPBE against r²SCAN+rVV10": {"on_each_member's_sign": {"agree": 3, "disagree": 0}, "on_each_pair's_order": {"agree": 3, "disagree": 0}, "mean_difference": 0.91, "mean_absolute_difference_as_percent_of_the_mean_size": 12.9, "mean_absolute_difference_in_changes_between_members_as_percent_of_their_mean_size": 6.4}}}]}